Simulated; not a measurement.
{"formula": "AlO(OH)", "space_group": "Pmn2_1", "property": "relaxed structure and ground state", "method": {"name": "PBE+D3", "program": "dft", "in_general": "The crystal is relaxed with density functional theory in a plane-wave PAW code, using PBE+D3, with spin. That is PBE, a GGA functional, with the D3(BJ) correction for dispersion forces. DFT starts from a learned potential's guess (PET-MAD or PET-OMat) where that lies near the starting structure, and from the starting structure too where the guess goes far. A few collinear magnetic orders are tried wherever a moment survives, and the relaxation keeps the starting symmetry unless such an order lowers it. All this is at 0 K, for perfectly ordered crystals, without zero-point energy, spin–orbit coupling or a Hubbard U."}, "values": {"volume_Å3_per_atom": 7.11, "density_g_per_cm3": 3.5, "formation_energy_eV_per_atom": -2.327, "band_gap_eV": 5.92, "least_direct_gap_eV": 5.92, "magnetic_order": "none"}, "structure": {"cell": {"a": 2.845, "b": 4.226, "c": 4.73}, "sites": [["Al", "2a", 0, 0.2265, 0], ["O", "2a", 0, 0.0036, 0.3438], ["O", "2a", 0, 0.4983, 0.6449], ["H", "2a", 0, 0.2996, 0.5153]], "relaxed_in": "PBE+D3", "starting_structure": "a measured one from the Crystallography Open Database", "before_relaxation": {"space_group": "Pmn2_1", "cell": {"a": 2.832, "b": 4.224, "c": 4.712}, "sites": [["Al", "2a", 0, 0.2251, 0], ["O", "2a", 0, 0.0013, 0.344], ["O", "2a", 0, 0.5008, 0.647], ["H", "2a", 0, 0.3002, 0.5166]]}}, "measured": ["Measured at an unlisted temperature: a = 2.832 Å, b = 4.224 Å and c = 4.712 Å (Komatsu et al., Physics and Chemistry of Minerals 38, 727, 2011; COD 1544547). That crystal was made under high pressure. The relaxed volume is 0.9% larger. In the measured cell, the relaxed fractional coordinates put every atom within 0.02 Å of its measured place."], "notes_on_the_results": {"notes": ["Relaxed AlO(OH): space group Pmn2_1, 8 atoms in the primitive cell, 7.11 Å³ per atom, 3.50 g/cm³", "Neighbours: Al has 6 O at 1.87 to 2.03 Å [AlO₆ octahedron, angles 84 to 99°]. O1 has 1 H at 1.49 Å on another atom and 3 Al (2 at 1.87 and 1 at 1.88 Å). O2 has 1 H at 1.04 Å and 3 Al (2 at 1.96 and 1 at 2.03 Å). H has 1 O at 1.04 Å, and faces 1 O at 1.49 Å (O–H···O 177°). The shortest Al–Al distance is 2.85 Å.", "Formation energy: −2.327 eV per atom, from fcc Al (space group Fm-3m), O₂ molecules and H₂ molecules.", "Magnetism: no moments survive from a start with parallel spins.", "Band gap (PBE+D3): 5.92 eV, direct, at Γ."]}, "run_times": {"this_calculation": ["PBE+D3 single point, 2 runs (8 atoms): 4 s (144 k-points, spin-polarised) and 5 s (648 k-points) on 4 vCPUs (AMD EPYC).", "PBE+D3 relaxation (8 atoms, 144 k-points, 7 steps): 7 s on 4 vCPUs (AMD EPYC).", "PBE+D3 single point with band energies, 2 runs (8 atoms, 144 k-points): 4 s (bands at 4 k-points) and 8 s (bands at 176 k-points) on 4 vCPUs (AMD EPYC).", "s-dftd3, D3 dispersion energies at several volumes (8 atoms): 1 s on 4 vCPUs (AMD EPYC).", "Together these used 1.9 vCPU-minutes."]}}